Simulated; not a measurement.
{"formula": "Ba6PuO8", "space_group": "Fm-3m", "property": "effective masses", "method": {"name": "r²SCAN without spin–orbit coupling or phonons, as the bare bands' conductivity masses, averaged over each edge's carriers at 300 K", "program": "The DFT code and BoltzTraP2 26.3.1"}, "notes": ["The distance to the next band is the least at one k-point, among the states within 0.1 eV of the edge.", "The masses are averaged over magnetic domains.", "The moments are held in their order, which a real crystal may have lost at 300 K. Another order, even of nearly the same energy, can halve or double a heavy mass.", "Values are capped at 50 mₑ. A heavier mass is only rough, and the interpolation's noise can make it far too light.", "In reality an actinide's 5f bands are much changed by spin–orbit coupling and by correlation, which are left out, so the figures for any edge that is made of them are only a rough guide.", "The remaining notes are on the crystal's structure and ground state.", "A partly filled 5f shell has several states in r²SCAN, and a calculation can end in one that is up to 0.1 eV per atom above the lowest, with another gap and another ranking of the magnetic orders.", "r²SCAN puts the filled 5f levels of plutonium too high and the empty ones too low, so the real gap may be much wider than r²SCAN's, as it was by 1.5 to 2 eV in our tests of three dioxides.", "r²SCAN can choose the wrong magnetic order, or give one to a crystal that really has none."], "caution": "Some of these results are doubtful; see the notes after them.", "structure": {"cell": {"a": 10.89}, "sites": [["Ba", "24d", 0, 0.25, 0.25], ["Pu", "4a", 0, 0, 0], ["O", "8c", 0.25, 0.25, 0.25], ["O", "24e", 0.2071, 0, 0]], "relaxed_in": "r²SCAN", "starting_structure": "a calculated one from the Alexandria database"}, "values": {"electron_mass_mₑ": 3.9, "electron_density_of_states_mass_mₑ": 7.7, "effective_density_of_conduction_states_at_300_K_per_cm3": 5.4e+20, "distance_to_the_next_conduction_band_of_its_spin_eV": 0.06, "hole_mass_mₑ": "over 50", "hole_density_of_states_mass_mₑ": 15, "effective_density_of_valence_states_at_300_K_per_cm3": 1.5e+21, "distance_to_the_next_valence_band_of_its_spin_eV": 0.25}, "ground_state": {"method": "r²SCAN", "program": "dft", "energy_above_hull_meV_per_atom": 27, "magnetic_order": "antiferromagnetic"}, "notes_on_the_results": {"notes": ["Holes: 160 mₑ in all directions. Their density-of-states mass, with all bands and valleys, is 15.3 mₑ. At the edge's own wavevector, the next band of its spin lies 0.26 eV lower. Among the states within 0.1 eV of the edge, that vertical distance falls to about 0.25 eV.", "HSE06 puts a band edge in another valley, so the masses may differ from these.", "The gap of these bands, 0.91 eV, is well under HSE06's, 3.22, so their edges may be other states than the real ones, or have other shapes.", "The magnetic cell is twice as large as the crystal's primitive cell. That folds the bands, so the next band can be the same one, brought from another wavevector.", "The remaining notes are on the crystal's structure and ground state.", "The ground state's moments on plutonium are the spins alone, without the orbital moments that spin–orbit coupling brings. The real moments on plutonium, and their order, may be quite different, or they may vanish."], "on_the_method": {"known_error": "We have no test on magnets or on bands as narrow as its electrons' and holes', whose masses depend strongly on the functional, and whose real carriers often hop as small polarons."}}, "run_times": {"this_property": ["r²SCAN single point with band energies, 7 runs (30 atoms, 64 k-points, spin-polarised): from 39 s (bands at 26 k-points) to 8.4 min (bands at 320 k-points) on 16 vCPUs, summing to 20 min.", "BoltzTraP2, band interpolation and Boltzmann transport (30 atoms, 22 bands, 199 irreducible k-points): 7 s on 4 vCPUs (AMD EPYC).", "Together these used 5.3 vCPU-hours."]}}